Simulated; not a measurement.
{"series": "Capture at the levels of Zr_i in silicon", "what_changes": "the charge", "about": "These values are gathered from the members' own records, and the series may have further members that aren't given here. A pair of members is compared in the methods that have both. The methods disagree on it if two put it in opposite orders, each by more than any stated margin, and it's otherwise too close to tell if one is within that margin. Signs are counted likewise. A percentage is null where the mean size is within the margin. Agreement between methods doesn't show that they're right.", "quantities": [{"quantity": "the level above the valence band, in eV", "methods_and_checks": ["DFT, in supercells of 120 to 224 sites, with the screened hybrid HSE06, r²SCAN with 1/ε∞ of exact exchange (DD-r²SCAN), the middle-range hybrid HISS and plain r²SCAN. Each has its own band edges and its own curves, along the line between the two charges' minima. A small v is a vacancy. HSE06's levels passed their lab check, missing 55 measured ones, mostly in Si, Ge and GaN, by 0.13 eV on average (10% of the gap), while HISS's and r²SCAN's failed it. HSE06's differences within a host missed by 0.14 eV, nearly their own mean size, its only three in oxides were about 0.4 eV too shallow, and no gate oxide or silicon nitride was checked."], "members": [{"member": "(+2/+1)", "note": "Its own record has further notes.", "HSE06": 0.27, "DD-r²SCAN": 0.22, "HISS": 0.45, "r²SCAN": 0.03}, {"member": "(+1/0)", "note": "Its own record has further notes.", "HSE06": 0.86, "DD-r²SCAN": 0.83, "HISS": 1.14, "r²SCAN": 0.56}], "agreement": {"margin": 0.03, "all methods": {"on_each_member's_sign": {"disagree": 0}, "on_each_pair's_order": {"disagree": 0}}, "DD-r²SCAN against HSE06": {"on_each_member's_sign": {"disagree": 0}, "on_each_pair's_order": {"disagree": 0}, "mean_difference": -0.04, "mean_absolute_difference_as_percent_of_the_mean_size": 7.1, "mean_absolute_difference_in_changes_between_members_as_percent_of_their_mean_size": 3.4}, "HISS against HSE06": {"on_each_member's_sign": {"disagree": 0}, "on_each_pair's_order": {"disagree": 0}, "mean_difference": 0.23, "mean_absolute_difference_as_percent_of_the_mean_size": 40.7, "mean_absolute_difference_in_changes_between_members_as_percent_of_their_mean_size": 16.9}, "r²SCAN against HSE06": {"on_each_member's_sign": {"disagree": 0}, "on_each_pair's_order": {"disagree": 0}, "mean_difference": -0.27, "mean_absolute_difference_as_percent_of_the_mean_size": 47.8, "mean_absolute_difference_in_changes_between_members_as_percent_of_their_mean_size": 10.2}}}, {"quantity": "the mean of the two charges' relaxation energies, in eV", "methods_and_checks": ["DFT, in supercells of 120 to 224 sites, with the screened hybrid HSE06, r²SCAN with 1/ε∞ of exact exchange (DD-r²SCAN), the middle-range hybrid HISS and plain r²SCAN. Each has its own band edges and its own curves, along the line between the two charges' minima. A small v is a vacancy. These missed their lab check: 20 in HSE06, mostly in GaN, were too large by 0.17 eV on average (53% of their mean), as an offset and not a factor, though changes within a host were good to 28%."], "members": [{"member": "(+2/+1)", "note": "Its own record has further notes.", "HSE06": 0.07, "DD-r²SCAN": 0.08, "HISS": 0.08, "r²SCAN": 0.07}, {"member": "(+1/0)", "note": "Its own record has further notes.", "HSE06": 0.06, "DD-r²SCAN": 0.06, "HISS": 0.06, "r²SCAN": 0.05}], "agreement": {"margin": 0.03, "all methods": {"on_each_member's_sign": {"disagree": 0}, "on_each_pair's_order": {"agree": 0, "disagree": 0}}, "DD-r²SCAN against HSE06": {"on_each_member's_sign": {"disagree": 0}, "on_each_pair's_order": {"agree": 0, "disagree": 0}, "mean_difference": 0.005, "mean_absolute_difference_as_percent_of_the_mean_size": 7.7, "mean_absolute_difference_in_changes_between_members_as_percent_of_their_mean_size": null}, "HISS against HSE06": {"on_each_member's_sign": {"disagree": 0}, "on_each_pair's_order": {"agree": 0, "disagree": 0}, "mean_difference": 0.005, "mean_absolute_difference_as_percent_of_the_mean_size": 7.7, "mean_absolute_difference_in_changes_between_members_as_percent_of_their_mean_size": null}, "r²SCAN against HSE06": {"on_each_member's_sign": {"disagree": 0}, "on_each_pair's_order": {"agree": 0, "disagree": 0}, "mean_difference": -0.005, "mean_absolute_difference_as_percent_of_the_mean_size": 7.7, "mean_absolute_difference_in_changes_between_members_as_percent_of_their_mean_size": null}}}, {"quantity": "the classical barrier to capturing a hole, in eV, where the level is in the gap and the curves give one under 2.5", "methods_and_checks": ["DFT, in supercells of 120 to 224 sites, with the screened hybrid HSE06, r²SCAN with 1/ε∞ of exact exchange (DD-r²SCAN), the middle-range hybrid HISS and plain r²SCAN. Each has its own band edges and its own curves, along the line between the two charges' minima. A small v is a vacancy. These missed their lab check: half of 16 in HSE06 were 0.12 to 2.3 eV where the measured activation energy is under 0.09, so a high one doesn't show that the real capture is slow."], "members": [{"member": "(+2/+1)", "note": "Its own record has further notes. HSE06's, DD-r²SCAN's and HISS's rest on an extended curve.", "DD-r²SCAN": 0.07, "r²SCAN": 0.01}, {"member": "(+1/0)", "note": "Its own record has further notes."}]}]}